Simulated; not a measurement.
{"formula": "Cs2PtBr2F4", "space_group": "I4/mmm", "property": "relaxed structure and formation energy", "method": {"name": "r²SCAN+rVV10", "program": "dft"}, "notes": ["A learned potential took the relaxation's first steps, and DFT finished it. No distortion of lower symmetry was looked for, except any that an order of spins or orbitals brings, so the crystal may be unstable against one.", "The values with spin–orbit coupling rest on a further run, with no atom moved. All the others leave it out.", "The hull is built from a list of measured and predicted phases of these elements, in the same method. Most of those were relaxed by a learned potential and then loosely by DFT, which in a few left the potential's cell as it was.", "In our tests the cohesive energies of 22 transition metals missed by 0.4 eV per atom on average, and a compound carries its elements' errors in proportion.", "The formation energy is relative to bcc Cs, fcc Pt, solid Br₂ and F₂ molecules.", "Our list of phases has no other structure of this formula, so none was compared.", "In our tests on compounds of Rh, Ir, Pd, Pt or Au with oxygen or a halogen, the gap in r²SCAN+rVV10 was typically 30 to 50% narrower than HSE06's, which may itself be too wide.", "With spin–orbit coupling a gap in r²SCAN+rVV10 is usually too narrow, so it needn't be nearer the real one than the gap without."], "values": {"formation_energy_eV_per_atom": -2.004, "energy_above_hull_meV_per_atom": 37, "cohesive_energy_eV_per_atom": 3.58, "band_gap_eV": 1.68, "gap_is_direct": true, "least_direct_gap_eV": 1.68, "density_g_per_cm3": 5.54, "volume_Å3_per_atom": 23.21, "magnetic_order": "none", "formation_energy_with_spin_orbit_eV_per_atom": -2.013, "band_gap_with_spin_orbit_eV": 1.47, "least_direct_gap_with_spin_orbit_eV": 1.47, "dimensions_of_bonding": 3, "is_polar": false, "nearest_neighbours_Å": {"Pt–F": 1.96, "Pt–Br": 2.46, "Cs–F": 3.3}, "neighbours": {"Cs": "8 F at 3.30 Å and 4 Br at 3.58 Å", "Pt": "4 F at 1.96 Å and 2 Br at 2.46 Å [PtF₄Br₂ octahedron]", "Br": "1 Pt at 2.46 Å and 4 Cs at 3.58 Å", "F": "1 Pt at 1.96 Å and 4 Cs at 3.30 Å"}, "lowest_mixture_of_other_formulas": [{"formula": "Cs2PtF6", "space_group": "P-3m1", "share_of_atoms": 0.667, "formation_energy_eV_per_atom": -2.443, "structure_is_from": "the Materials Project"}, {"formula": "Cs2PtBr6", "space_group": "Fm-3m", "share_of_atoms": 0.333, "formation_energy_eV_per_atom": -1.235, "structure_is_from": "the Materials Project"}], "energy_above_that_mixture_meV_per_atom": 37}, "structure": {"cell": {"a": 7.118, "c": 8.246}, "sites": [["Cs", "4d", 0, 0.5, 0.25], ["Pt", "2a", 0, 0, 0], ["Br", "4e", 0, 0, 0.2982], ["F", "8h", 0.1948, 0.1948, 0]], "relaxed_in": "r²SCAN+rVV10", "before_relaxation": {"source": "a calculated one from the Alexandria database", "space_group": "I4/mmm", "cell": {"a": 7.357, "c": 8.592}, "sites": [["Cs", "4d", 0, 0.5, 0.25], ["Pt", "2a", 0, 0, 0], ["Br", "4e", 0, 0, 0.2893], ["F", "8h", 0.1917, 0.1917, 0]]}}, "notes_on_the_results": {"notes": ["No moments survive from a start with parallel spins.", "The band gap is direct, at the zone-boundary point k = (0, 0, 1). Here k is in the reciprocal axes of the conventional cell."], "on_the_method": {"known_error": "On compounds with a large volume per atom in our tests, it missed measured formation enthalpies by 0.06 eV per atom and volumes by 1.7% on average. Its competing phases and elements may have used any of our builds. Put on one zero, their energies agreed within 0.13 meV per atom in nine of ten, but about one magnetic run in fifty ended in another state."}}, "run_times": {"relaxation_and_ground_state": ["The learned potential PET-MAD, first guess at the structure, which DFT may not use (9 atoms): 9 s on 4 vCPUs (Intel Xeon).", "r²SCAN+rVV10 single point, 3 runs (9 atoms): from 7 s (3×3×3 k-mesh) to 15 s (75 k-points, spin-polarised) on 4 vCPUs (Intel Xeon), summing to 35 s.", "r²SCAN+rVV10 relaxation (9 atoms, 75 k-points, 5 steps): 17 s on 4 vCPUs (Intel Xeon).", "r²SCAN+rVV10 single point with band energies, 2 runs (9 atoms, 75 k-points): 8 s (bands at 3 k-points) and 13 s (bands at 36 k-points) on 4 vCPUs (Intel Xeon).", "r²SCAN+rVV10+SOC single point with band energies (9 atoms, 3×3×3 k-mesh, bands at 7 k-points): 14 s on 4 vCPUs (Intel Xeon).", "r²SCAN+rVV10+SOC single point with band energies (9 atoms, 3×3×3 k-mesh, with a search for the band edges over many further k-points): 5 s on 16 vCPUs (Intel Xeon).", "Together these used 7.7 vCPU-minutes."]}}